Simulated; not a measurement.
{"formula": "RbNaSnF6", "space_group": "P-31c", "property": "band gap", "method": {"name": "HSE06, without phonons or spin–orbit coupling, but for the values that name the coupling", "program": "dft"}, "notes": ["The change that spin–orbit coupling makes to the gap is from HSE06 made self-consistent with it."], "values": {"band_gap_eV": 7.94, "gap_type": "indirect, but nearly direct", "valence_top_at": "M", "conduction_bottom_at": "Γ", "least_direct_gap_eV": 7.97, "least_direct_gap_at": "Γ", "band_gap_with_spin_orbit_eV": 7.94, "least_direct_gap_with_spin_orbit_eV": 7.96}, "structure": {"cell": {"a": 5.785, "c": 11.666}, "sites": [["Rb", "2b", 0, 0, 0], ["Na", "2c", "1/3", "2/3", 0.25], ["Sn", "2d", "2/3", "1/3", 0.25], ["F", "12i", 0.0415, 0.3954, 0.6544]], "relaxed_in": "r²SCAN", "starting_structure": "a calculated one from the Alexandria database"}, "ground_state": {"method": "r²SCAN", "program": "dft", "energy_above_hull_meV_per_atom": 20, "band_gap_eV": 6.53, "band_gap_with_spin_orbit_eV": 6.53, "magnetic_order": "none"}, "notes_on_the_results": {"notes": ["The remaining notes are on the crystal's structure and ground state.", "Another structure of this formula, a measured one (COD 1534505) in space group Pbcn, lies 19 meV per atom below the crystal."], "on_the_method": {"known_error": "In our tests on 19 halides to which it gave over 6 eV, HSE06 was 2 eV narrower than the measured gap on average."}}, "run_times": {"this_property": ["HSE06 single point, 2 runs (18 atoms): 7 s (12 k-points) and 12 s (32 k-points) on 16 vCPUs (Intel Xeon).", "HSE06+SOC single point (18 atoms, 12 k-points): 68 s on 16 vCPUs (Intel Xeon).", "Together these used 23 vCPU-minutes."]}}